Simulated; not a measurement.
{"series": "Rh(C2H5)Cl2* → Rh(C2H4)Cl2* + H*, on the clean faces of conductors", "what_changes": "the face", "about": "These values are gathered from the members' own records, and the series may have further members that aren't given here. A pair of members is compared in the methods that have both. The methods disagree on it if two put it in opposite orders, each by more than any stated margin, and it's otherwise too close to tell if one is within that margin. Signs are counted likewise. A percentage is null where the mean size is within the margin. Agreement between methods doesn't show that they're right.", "quantities": [{"quantity": "the reaction's energy, in eV", "methods_and_checks": ["Plane-wave PAW DFT. rev-vdW-DF2 made the structures and vibrations, from starts that learned potentials proposed, and r²SCAN+rVV10, optB88-vdW and RPBE are single points on those structures. optB88-vdW is close kin to rev-vdW-DF2, so their agreement shows little, and RPBE has no dispersion, so it binds large fragments too weakly. A star marks what is adsorbed. Each fragment is alone in its cell on a clean face, where a film that grows is crowded and rough. Energies are electronic, with no zero-point energy unless they say so. Against 9 binding energies of H, O and small molecules on Ru, Rh and Ir, derived from measurements, the mean absolute error was 0.33 eV (29% of the mean size) in rev-vdW-DF2, 0.49 (43%) in r²SCAN+rVV10, 0.33 (29%) in optB88-vdW and 0.29 (25%) in RPBE. In rev-vdW-DF2, all of them were too strong. RPBE's error is mostly that of NH₃ and two alkanes, which it binds too weakly or not at all. In rev-vdW-DF2, 7 differences between them of over 0.2 eV (0.61 on average) were 25% off, and 100% had the right sign. So rev-vdW-DF2 missed our pass mark (0.2 eV and 25%, with differences under 50% off and 85% right in sign). Trends between faces are barely tested. No measured case had a halogen, a precursor or a large ligand, or was on Mo or a compound. In all 26 whole reactions that were checked against tabulated enthalpies (of metal halides, carbonyls and RuO₄), all four methods put the way from the gaseous precursor to the film too far uphill, by a mean 1.6 to 1.9 eV a molecule (47% to 57% of the mean size). Their spread doesn't show this error, and how it's shared among the steps is unknown."], "members": [{"member": "Rh(111)", "rev-vdW-DF2": -0.38, "r²SCAN+rVV10": -0.41, "optB88-vdW": -0.34, "RPBE": -0.35}, {"member": "RhAl(110)", "rev-vdW-DF2": -0.19, "r²SCAN+rVV10": -0.32, "optB88-vdW": -0.12, "RPBE": 0.01}], "agreement": {"margin": 0.05, "all methods but RPBE": {"on_each_member's_sign": {"agree": 2, "disagree": 0}, "on_each_pair's_order": {"agree": 1, "disagree": 0}}, "all methods": {"on_each_member's_sign": {"agree": 1, "disagree": 0, "too_close_to_tell": 1}, "on_each_pair's_order": {"agree": 1, "disagree": 0}}, "r²SCAN+rVV10 against rev-vdW-DF2": {"on_each_member's_sign": {"agree": 2, "disagree": 0}, "on_each_pair's_order": {"agree": 1, "disagree": 0}, "mean_difference": -0.08, "mean_absolute_difference_as_percent_of_the_mean_size": 28.1, "mean_absolute_difference_in_changes_between_members_as_percent_of_their_mean_size": 52.6}, "optB88-vdW against rev-vdW-DF2": {"on_each_member's_sign": {"agree": 2, "disagree": 0}, "on_each_pair's_order": {"agree": 1, "disagree": 0}, "mean_difference": 0.055, "mean_absolute_difference_as_percent_of_the_mean_size": 19.3, "mean_absolute_difference_in_changes_between_members_as_percent_of_their_mean_size": 15.8}, "RPBE against rev-vdW-DF2": {"on_each_member's_sign": {"agree": 1, "disagree": 0, "too_close_to_tell": 1}, "on_each_pair's_order": {"agree": 1, "disagree": 0}, "mean_difference": 0.115, "mean_absolute_difference_as_percent_of_the_mean_size": 40.4, "mean_absolute_difference_in_changes_between_members_as_percent_of_their_mean_size": 89.5}}}, {"quantity": "the barrier, as the rise from the reactants to the highest of them, the top and the products, in eV", "methods_and_checks": ["Plane-wave PAW DFT. rev-vdW-DF2 made the structures and vibrations, from starts that learned potentials proposed, and r²SCAN+rVV10, optB88-vdW and RPBE are single points on those structures. optB88-vdW is close kin to rev-vdW-DF2, so their agreement shows little, and RPBE has no dispersion, so it binds large fragments too weakly. A star marks what is adsorbed. Each fragment is alone in its cell on a clean face, where a film that grows is crowded and rough. Energies are electronic, with no zero-point energy unless they say so. Against 15 barriers of small molecules on Ru, Rh, Ir and NiAl, derived from measurements (three are those of functionals that match molecular beams, one of them RPBE), the mean absolute error was 0.41 eV (46% of the mean size) in rev-vdW-DF2, 0.50 (55%) in r²SCAN+rVV10, 0.35 (39%) in optB88-vdW and 0.16 (18%) in RPBE. On average rev-vdW-DF2 put the 7 from the gas 0.56 eV (77%) too low, the 5 splittings on the surface 0.29 eV (31%) too low and the 3 recombinations 0.28 eV (22%) too high. In rev-vdW-DF2, 29 differences between them of over 0.2 eV (0.87 on average) were 58% off, and 86% had the right sign. So rev-vdW-DF2 missed our pass mark (0.2 eV and 25%, with differences under 50% off and 85% right in sign). RPBE met it. Trends between faces are barely tested. No measured case had a halogen, a precursor or a large ligand, or was on Mo or a silicide. In all 26 whole reactions that were checked against tabulated enthalpies (of metal halides, carbonyls and RuO₄), all four methods put the way from the gaseous precursor to the film too far uphill, by a mean 1.6 to 1.9 eV a molecule (47% to 57% of the mean size). Their spread doesn't show this error, and how it's shared among the steps is unknown."], "members": [{"member": "Rh(111)", "rev-vdW-DF2": 0.58, "r²SCAN+rVV10": 0.61, "optB88-vdW": 0.64, "RPBE": 0.79}, {"member": "RhAl(110)", "rev-vdW-DF2": 0.93, "r²SCAN+rVV10": 0.91, "optB88-vdW": 0.95, "RPBE": 1.16}], "agreement": {"margin": 0.05, "all methods but RPBE": {"on_each_member's_sign": {"agree": 2, "disagree": 0}, "on_each_pair's_order": {"agree": 1, "disagree": 0}}, "all methods": {"on_each_member's_sign": {"agree": 2, "disagree": 0}, "on_each_pair's_order": {"agree": 1, "disagree": 0}}, "r²SCAN+rVV10 against rev-vdW-DF2": {"on_each_member's_sign": {"agree": 2, "disagree": 0}, "on_each_pair's_order": {"agree": 1, "disagree": 0}, "mean_difference": 0.005, "mean_absolute_difference_as_percent_of_the_mean_size": 3.3, "mean_absolute_difference_in_changes_between_members_as_percent_of_their_mean_size": 14.3}, "optB88-vdW against rev-vdW-DF2": {"on_each_member's_sign": {"agree": 2, "disagree": 0}, "on_each_pair's_order": {"agree": 1, "disagree": 0}, "mean_difference": 0.04, "mean_absolute_difference_as_percent_of_the_mean_size": 5.3, "mean_absolute_difference_in_changes_between_members_as_percent_of_their_mean_size": 11.4}, "RPBE against rev-vdW-DF2": {"on_each_member's_sign": {"agree": 2, "disagree": 0}, "on_each_pair's_order": {"agree": 1, "disagree": 0}, "mean_difference": 0.22, "mean_absolute_difference_as_percent_of_the_mean_size": 29.1, "mean_absolute_difference_in_changes_between_members_as_percent_of_their_mean_size": 5.7}}}]}